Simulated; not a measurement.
{"formula": "W2Cr3Fe", "space_group": "R-3m", "property": "optical response and colour of a metal", "method": {"name": "r²SCAN", "program": "dft", "known_error": "In our tests on 21 metals, its reflectance near 633 nm missed the measured one by 4 percentage points in the median, but by 19 to 28 in copper, TiN and AuAl₂, and in an earlier test by 38 in VN."}, "notes": ["The spectrum is that of independent particles, without local fields or spin–orbit coupling. The free electrons' damping isn't calculated, but taken as 0.1 eV. The transitions between bands are smeared by 0.1 eV, and their lifetimes, which would smooth peaks and dips, are left out.", "A reflectance is a flat surface's at normal incidence, and the colour is that of its mirror reflection in daylight. They and ε are means over polarisations. The film is free-standing and has that mean ε, and the sunlight is AM1.5G. The sphere is far smaller than the wavelength, and a value for a range is a mean over photon energy.", "These are the figures of the magnetic order that is given, and can change much with that order. The plasma energy and colour can be far off if the moments are false.", "The lowest plasmon is taken as the first energy at which ε₁ rises through zero with an ε₂ under 2, or under 5 if that zero is sharp.", "The remaining notes are on the crystal's structure and ground state.", "r²SCAN puts the magnetic metals Cr, Fe and Co too low in energy beside many of their compounds, so one that has been made can seem unstable, most of all where that element is among its competing phases.", "r²SCAN can give a metal moments that are too large, or that the real one lacks, and can choose the wrong order."], "structure": {"cell": {"a": 4.711, "c": 12.024}, "sites": [["W", "6c", 0, 0, 0.376], ["Cr", "9d", 0.5, 0, 0.5], ["Fe", "3a", 0, 0, 0]], "relaxed_in": "r²SCAN", "starting_structure": "a calculated one from the Alexandria database"}, "values": {"unscreened_plasma_energy_of_free_electrons_eV": 3.59, "least_unscreened_plasma_energy_over_polarisations_eV": 2.92, "polarisation_of_plasmon_and_onset": "across c", "lowest_plasmon_eV": null, "interband_onset_eV": null, "reflectance_percent": {"450 nm": 59, "550 nm": 61, "633 nm": 62, "650 nm": 62}, "permittivity_at_633_nm": {"ε1": 3.6, "ε2": 38}, "interband_ε2": {"0.5 eV": 79, "0.75 eV": 60, "1 eV": 47, "1.25 eV": 41, "1.5 eV": 40, "2 eV": 37, "3 eV": 24, "5 eV": 19}, "colour_CIELAB": {"L*": 82, "a*": 0, "b*": 2, "C*": 2}, "sunlight_absorbed_by_an_opaque_piece_percent": 38, "daylight_through_a_10_nm_film_percent": 12, "width_of_hyperbolic_range_eV": 0.0, "absorption_of_a_small_sphere_in_water_um2_per_um3": {"400 to 700 nm": 8.8, "700 to 1350 nm": 3.1}, "mean_interband_ε2_from_800_to_2500_nm": 51}, "ground_state": {"method": "r²SCAN", "program": "dft", "energy_above_hull_meV_per_atom": 228, "magnetic_order": "ferromagnetic"}, "notes_on_the_results": {"notes": ["The free electrons' plasma energy is 3.59 eV (3.9 across c and 2.9 along c). The plasmon is given for light polarised across c, where the crystal conducts best. That polarisation's ε₁ first rises through zero at 0.81 eV, but with an ε₂ of 62 that is too damped to count as a plasmon. That polarisation has no plasmon up to 24 eV.", "For light polarised across c, the ε₂ of the transitions between bands is already over 1 at 0.3 eV, the lowest energy that is looked at, so no onset is given.", "The absorption of a small sphere of it in water has no strong, clear peak between 0.5 and 5 eV, but rises to 27 μm² per μm³ by 5 eV. The sphere's plasmon needs ε₁ near −3.5 and a small ε₂.", "From 2.25 eV to 2.90 eV, ε₁ is negative for one polarisation and positive for another, and that is the widest of several such stretches. But to count as hyperbolic it has to be larger in size than ε₂ in both, and no such range is 0.05 eV wide. Within that stretch it comes nearest at 2.65 eV, where ε is −3.0 + 28i across c and 2.9 + 27i along c."]}, "run_times": {"this_property": ["r²SCAN single point with independent-particle optics (6 atoms, 11×11×11 k-mesh, 101 bands, k·p interpolation between the k-points, spin-polarised): 3.0 min on 4 vCPUs (AMD EPYC)."]}}